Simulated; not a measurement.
{"formula": "SrYAu2Zn2", "space_group": "P-3m1", "property": "relaxed structure and formation energy", "method": {"name": "r²SCAN", "program": "our DFT code", "known_error": "On alloys and other crystals with few anions or none in our tests, it missed measured formation enthalpies by 0.05 eV per atom and volumes by 1.5% on average. Its competing phases and elements may have used any of our builds. Put on one zero, their energies agreed within 0.13 meV per atom in nine of ten, but about one magnetic run in fifty ended in another state."}, "notes": ["A learned potential took the relaxation's first steps, and DFT finished it. No distortion of lower symmetry was looked for, except any that an order of spins or orbitals brings, so the crystal may be unstable against one.", "The values with spin–orbit coupling rest on a further run, with no atom moved. All the others leave it out. In our tests on six compounds, our DFT code and VASP differed by 0.01 eV per atom on average in the coupling's effect on the formation energy.", "The hull is built from a list of measured and predicted phases of these elements, in the same method. Most of those were relaxed by a learned potential and then loosely by DFT, which in a few left the potential's cell as it was.", "In our tests the cohesive energies of 22 transition metals missed by 0.4 eV per atom on average, and a compound carries its elements' errors in proportion.", "The states at the Fermi level are averaged over about 0.1 eV.", "Our list of phases has no other structure of this formula, so none was compared."], "structure": {"cell": {"a": 4.537, "c": 7.699}, "sites": [["Sr", "1a", 0, 0, 0], ["Y", "1b", 0, 0, 0.5], ["Au", "2d", "1/3", "2/3", 0.2896], ["Zn", "2d", "1/3", "2/3", 0.714]], "relaxed_in": "r²SCAN", "before_relaxation": {"source": "a calculated one from the Alexandria database", "space_group": "P-3m1", "cell": {"a": 4.594, "c": 7.699}, "sites": [["Sr", "1a", 0, 0, 0], ["Y", "1b", 0, 0, 0.5], ["Au", "2d", "1/3", "2/3", 0.2893], ["Zn", "2d", "1/3", "2/3", 0.7137]]}}, "values": {"formation_energy_eV_per_atom": -0.684, "energy_above_hull_meV_per_atom": 0, "cohesive_energy_eV_per_atom": 3.3, "band_gap_eV": 0.0, "states_at_fermi_level_per_eV_per_atom": 0.55, "unenhanced_sommerfeld_coefficient_mJ_per_K2_per_mol_of_atoms": 1.3, "density_g_per_cm3": 8.48, "volume_Å3_per_atom": 22.88, "magnetic_order": "none", "formation_energy_with_spin_orbit_eV_per_atom": -0.707, "band_gap_with_spin_orbit_eV": 0.0, "states_at_fermi_level_with_spin_orbit_per_eV_per_atom": 0.52, "dimensions_of_bonding": 3, "is_polar": false, "nearest_neighbours_Å": {"Au–Zn": 2.62, "Y–Au": 3.08, "Sr–Zn": 3.42}, "neighbours": {"Sr": "6 Zn at 3.42 Å, 6 Au at 3.44 Å and 2 Y at 3.85 Å", "Y": "6 Au at 3.08 Å, 6 Zn at 3.09 Å and 2 Sr at 3.85 Å", "Au": "4 Zn (3 at 2.62 and 1 at 3.27 Å), 3 Y at 3.08 Å and 3 Sr at 3.44 Å", "Zn": "4 Au (3 at 2.62 and 1 at 3.27 Å), 3 Y at 3.09 Å and 3 Sr at 3.42 Å"}, "lowest_mixture_of_other_formulas": [{"formula": "SrAuZn", "space_group": "P-6m2", "share_of_atoms": 0.5, "formation_energy_eV_per_atom": -0.617, "structure_is_from": "Alexandria"}, {"formula": "YAuZn", "space_group": "Pnma", "share_of_atoms": 0.5, "formation_energy_eV_per_atom": -0.749, "structure_is_by_analogy": true}], "energy_above_that_mixture_meV_per_atom": -1}, "notes_on_the_results": {"notes": ["The formation energy is relative to fcc Sr (ferromagnetic in r²SCAN, unlike the real metal; the moments lower that metal by about 8 meV per Sr atom), hcp Y (ferromagnetic in r²SCAN, unlike the real metal; the moments lower that metal by about 40 meV per Y atom), fcc Au and hcp Zn.", "No lower state came from starting with parallel spins."]}, "run_times": {"relaxation_and_ground_state": ["The learned potential PET-MAD, first guess at the structure, which DFT may not use (6 atoms): 10 s on 4 vCPUs (AMD EPYC).", "Our DFT code, r²SCAN single point, 5 runs (6 atoms): from 6 s (288 k-points, light settings) to 17 s (847 k-points) on 4 vCPUs (AMD EPYC), summing to 52 s.", "Our DFT code, r²SCAN relaxation (6 atoms, 320 k-points, 5 steps): 16 s on 4 vCPUs (AMD EPYC).", "Our DFT code, r²SCAN relaxation (6 atoms, 847 k-points, 6 steps): 12 s on 16 vCPUs (AMD EPYC).", "Our DFT code, r²SCAN single point with band energies (6 atoms, 375 k-points, bands at 202 k-points): 17 s on 4 vCPUs (AMD EPYC).", "Our DFT code, r²SCAN single point with density of states (6 atoms, 196 k-points, 1,568-point k-mesh for the density of states): 14 s on 4 vCPUs (AMD EPYC).", "Our DFT code, r²SCAN+SOC single point with density of states (6 atoms, 196 k-points, 1,568-point k-mesh for the density of states): 20 s on 16 vCPUs (AMD EPYC).", "Together these used 16 vCPU-minutes."]}}